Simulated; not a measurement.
{"material": "amorphous SiO₂/largely crystalline HfO₂ with an oxide layer of 50% Al and 50% Mg, at 3.6×10¹⁴ cations/cm²", "family": "thinner and thicker dipole layers between amorphous silica and largely crystalline hafnia", "design": {"dopant": "Mg", "codopant": "Al", "share": 50, "cations": 4}, "added_cations_1e14_per_cm2": {"Al": 1.81, "Mg": 1.81}, "method": "Learned potentials made this structure. NEP89 quenched the two films, and PET-MAD relaxed them, and then, with every mass set to 25 u, melted the middle of the stack at 5000 K, held it at 3200 K for 4.5 ps, cooled it to 1400 K in 9 ps and then to 100 K, and relaxed it. r²SCAN at 500 eV (PAW, Γ point, dipole correction) then relaxed it for up to 12 steps, towards 0.12 eV/Å. Atoms tagged 0 stayed where the potentials put them, and those tagged 2 moved as one body. The undoped stacks' and crystalline oxides' values were calculated beforehand in the DFT code, with the same PAW files. A threshold shift is the vacuum step of a blank, which is the same stack with a layer of HfO₂, less this stack's. The blank's layer has as many cations as this one. What HSE06 adds to the blank is taken from a blank with eight. No cell was tested for whether bonds still join the silica to the hafnia.", "check_against_measurements": "At this dose the method failed its check. With La, Al and Y, mean shifts from the blank were 0.165 V off, where predicting no shift gives 0.166, though the three came out in the measured order. From the stack with no layer, which wasn't the check's zero, they were 0.05 V off. The measured values were interpolated or scaled from other doses, and the other elements and quantities are unchecked at this one. Measured with Al alone, in other stacks: +40 mV for each 10¹⁴/cm² (Suarez-Segovia et al., IEEE Electron Device Letters), and +0.12 V for 0.56 nm of its oxide (Zheng et al., IEEE Transactions on Electron Devices, 2022). Measured with Mg alone, in other stacks: −0.2 V (Ritzenthaler et al., ICICDT 2015) and −0.5 V (Sato et al., VLSI Symposium 2008), both at unknown doses.", "limits": "There is no silicon channel, gate metal or fixed charge, and the layer was put at the interface by hand. The potentials have no explicit long-range electrostatics. PET-MAD's energies favour large dipoles more than r²SCAN's do, so it probably exaggerates differences between layers. The slab's free faces can set its gap. The melt's height is fixed by an assumed volume for each oxide, which the added thickness mostly repeats.", "note": "This is one small glass. Its step scatters from glass to glass by 0.6 to 1.2 V, depending on the layer, so only the mean of many is a prediction. A state's shares are as the DFT code divides it among the atoms, and another division would give other shares.", "zero_of_the_shifts": "The blank only adds HfO₂ to HfO₂, which should shift nothing, yet its vacuum step lies 0.21 ± 0.05 V from that of the stack with no layer, for an unknown cause. So the zero of these shifts is unsure by about that much, and those from the blank were mostly more negative than the measured ones. This layer's mean shift is negative from the blank and positive from the stack with no layer, so the calculation doesn't show which way it moves a threshold.", "threshold_shift_of_all_cells_V": {"mean": -0.054, "standard_error": 0.075, "cells": 126, "mean_from_the_stack_with_no_layer": 0.156}, "r2SCAN": {"vacuum_step_hafnia_less_silica_eV": -1.623, "slab_gap_eV": 3.547, "highest_filled_state_shares": {"O": 0.92, "Si": 0.0, "Hf": 0.08, "Al": 0.0, "Mg": 0.0}, "lowest_empty_state_shares": {"O": 0.42, "Si": 0.0, "Hf": 0.58, "Al": 0.0, "Mg": 0.0}, "threshold_shift_V": -0.368, "largest_force_left_eV_per_angstrom": 0.08, "dopants": {"Al": {"effective_coordination_number": 3.92, "oxygen_bond_angstrom": 1.758, "share_of_its_oxygens_on_Si": 0.62, "share_of_its_oxygens_on_Hf": 0.5}, "Mg": {"effective_coordination_number": 4.4, "oxygen_bond_angstrom": 2.081, "share_of_its_oxygens_on_Si": 0.6, "share_of_its_oxygens_on_Hf": 0.8}}, "Si_O_Si_bridges": 40, "oxygens_on_one_Si": 16, "O_O_bonds": 0}, "structure_from_the_learned_potentials": {"cell_angstrom": [10.5, 10.5, 28.0], "elements": "O O O Si O O O Si Si Si O O O O Si O O O O O O O O O O Si Si O O O Si Si O Si O O Si O O O Si Si Si O Si O O Si O O O O O O O O Si O Si O O Si Si O Si O Si Si O Si O O O Hf O O Hf O O Hf O O O Hf O O Hf Hf Hf O O Hf Hf O O O Hf Hf O O O O O O O Hf O Hf Hf Hf O O O O O O O Hf O O Hf O O Hf O Hf O O O Hf Hf O Hf O O O O O O O O Hf Hf O O Al Mg O Mg O O O Al", "tags": "100111011010110110000010100110101110001000001010011100100010110000110111221221111112122221112211212222122111121212221111221121111111212112222121111111111", "positions_angstrom": [[6.368, 1.06, 12.037], [8.244, 7.063, 5.422], [1.873, 1.411, 7.241], [9.748, 5.19, 13.759], [1.858, 5.699, 12.851], [2.329, 6.169, 10.366], [1.326, 9.439, 7.51], [7.699, 5.923, 11.501], [9.754, 2.586, 9.885], [7.905, 9.722, 8.717], [4.073, 4.154, 13.234], [9.821, 8.393, 6.7], [8.276, 9.434, 13.332], [10.372, 6.395, 14.683], [4.308, 3.884, 6.63], [3.705, 10.426, 12.24], [6.167, 2.367, 9.704], [9.495, 9.501, 9.047], [7.973, 9.884, 5.506], [5.726, 4.216, 5.907], [7.394, 2.097, 5.774], [3.8, 10.243, 7.735], [9.849, 1.346, 13.156], [7.485, 3.846, 7.823], [7.596, 5.789, 9.858], [7.238, 3.66, 6.211], [0.405, 1.994, 6.99], [0.475, 2.416, 10.969], [6.51, 4.99, 12.15], [1.698, 5.361, 7.977], [3.855, 6.212, 16.248], [2.68, 9.256, 8.358], [4.464, 4.02, 10.744], [2.473, 9.677, 11.547], [8.525, 1.74, 10.511], [7.784, 0.582, 7.836], [1.443, 4.853, 6.446], [3.001, 4.612, 5.936], [7.503, 7.007, 14.285], [8.394, 4.509, 5.432], [8.338, 4.94, 8.681], [3.43, 1.327, 7.631], [1.965, 6.646, 8.916], [0.536, 7.417, 8.973], [7.309, 8.18, 13.222], [4.382, 4.26, 8.234], [9.384, 4.135, 9.654], [0.031, 8.687, 8.103], [7.431, 8.528, 7.679], [2.528, 9.588, 9.94], [1.921, 2.001, 13.326], [4.844, 0.461, 14.63], [0.649, 3.451, 6.354], [0.347, 5.81, 5.643], [7.006, 10.159, 9.985], [4.195, 2.248, 6.543], [9.213, 5.822, 5.958], [9.158, 5.789, 7.585], [4.887, 4.864, 12.052], [9.852, 1.128, 6.11], [3.898, 4.946, 17.233], [0.718, 1.515, 12.295], [8.248, 0.815, 6.283], [3.086, 7.684, 8.297], [8.273, 8.459, 6.263], [10.147, 2.132, 8.386], [2.698, 6.603, 11.86], [4.759, 3.159, 9.44], [3.798, 1.894, 9.103], [6.978, 1.228, 10.562], [1.117, 10.482, 11.915], [7.395, 7.497, 11.745], [9.053, 1.126, 20.302], [5.13, 9.962, 21.003], [0.909, 8.031, 16.938], [3.856, 2.82, 22.201], [5.329, 6.283, 20.69], [8.559, 4.366, 14.573], [9.403, 8.02, 19.98], [2.219, 4.268, 18.494], [1.925, 6.377, 18.965], [1.123, 2.553, 18.95], [8.494, 6.019, 16.762], [2.749, 7.845, 21.947], [9.308, 0.838, 15.622], [0.961, 4.496, 20.508], [5.223, 2.75, 20.66], [7.683, 1.083, 21.839], [0.291, 6.492, 20.49], [1.691, 0.8, 16.509], [6.42, 9.406, 16.447], [7.003, 10.44, 18.001], [2.509, 4.499, 21.81], [3.31, 9.8, 22.396], [8.745, 3.896, 19.966], [7.086, 6.759, 19.62], [10.39, 2.694, 20.767], [5.121, 3.134, 16.682], [5.928, 8.231, 21.492], [6.778, 6.07, 22.188], [3.715, 4.403, 20.165], [6.243, 4.468, 20.283], [5.952, 3.794, 15.051], [8.643, 9.604, 21.801], [1.054, 8.44, 21.038], [0.027, 6.195, 16.808], [6.527, 4.576, 17.395], [7.003, 5.407, 15.433], [7.938, 5.278, 18.62], [7.904, 7.704, 21.362], [1.096, 9.884, 18.674], [9.052, 2.753, 22.32], [3.345, 2.722, 15.439], [1.378, 2.829, 22.373], [1.479, 6.254, 22.251], [1.033, 0.837, 20.832], [2.989, 9.242, 14.943], [0.05, 10.048, 16.73], [6.195, 1.684, 17.458], [9.918, 5.814, 18.722], [10.14, 9.933, 20.239], [3.782, 7.873, 20.289], [6.078, 9.367, 19.277], [2.365, 4.187, 14.179], [6.066, 0.14, 22.578], [4.93, 8.813, 15.395], [5.785, 8.866, 13.453], [0.314, 3.925, 13.86], [0.232, 9.394, 14.777], [2.515, 8.308, 18.448], [2.5, 1.038, 18.453], [2.285, 8.166, 12.21], [7.815, 4.396, 21.686], [2.625, 6.055, 15.217], [6.346, 1.021, 20.274], [3.609, 9.943, 18.12], [9.054, 10.076, 18.141], [6.576, 2.835, 22.169], [9.208, 6.129, 21.698], [3.732, 1.023, 20.325], [3.934, 6.111, 22.209], [2.867, 0.841, 14.771], [2.608, 1.219, 21.971], [3.623, 2.669, 18.185], [3.774, 7.64, 17.028], [5.307, 0.064, 12.944], [1.487, 7.85, 14.51], [1.094, 4.541, 16.848], [9.45, 2.597, 14.668], [9.113, 5.546, 12.278], [4.308, 6.399, 11.974], [5.214, 6.617, 15.421], [9.458, 10.377, 14.092]]}, "structure_after_r2SCAN": {"cell_angstrom": [10.5, 10.5, 28.0], "elements": "O O O Si O O O Si Si Si O O O O Si O O O O O O O O O O Si Si O O O Si Si O Si O O Si O O O Si Si Si O Si O O Si O O O O O O O O Si O Si O O Si Si O Si O Si Si O Si O O O Hf O O Hf O O Hf O O O Hf O O Hf Hf Hf O O Hf Hf O O O Hf Hf O O O O O O O Hf O Hf Hf Hf O O O O O O O Hf O O Hf O O Hf O Hf O O O Hf Hf O Hf O O O O O O O O Hf Hf O O Al Mg O Mg O O O Al", "tags": "100111011010110110000010100110101110001000001010011100100010110000110111221221111112122221112211212222122111121212221111221121111111212112222121111111111", "positions_angstrom": [[6.298, 1.118, 11.998], [8.244, 7.063, 5.422], [1.873, 1.411, 7.241], [9.606, 5.296, 13.727], [1.715, 5.767, 12.803], [2.329, 6.179, 10.365], [1.326, 9.439, 7.51], [7.575, 5.974, 11.464], [9.73, 2.604, 9.863], [7.905, 9.722, 8.717], [3.913, 4.207, 13.213], [9.821, 8.393, 6.7], [8.155, 9.499, 13.193], [10.22, 6.51, 14.642], [4.308, 3.884, 6.63], [3.6, 10.525, 12.218], [6.158, 2.402, 9.68], [9.495, 9.501, 9.047], [7.973, 9.884, 5.506], [5.726, 4.216, 5.907], [7.394, 2.097, 5.774], [3.8, 10.243, 7.735], [9.734, 1.412, 13.091], [7.485, 3.846, 7.823], [7.543, 5.784, 9.829], [7.238, 3.66, 6.211], [0.405, 1.994, 6.99], [0.452, 2.445, 10.938], [6.412, 5.029, 12.145], [1.698, 5.361, 7.977], [3.68, 6.375, 16.204], [2.68, 9.256, 8.358], [4.412, 4.024, 10.746], [2.4, 9.728, 11.528], [8.499, 1.761, 10.487], [7.784, 0.582, 7.836], [1.443, 4.853, 6.446], [3.001, 4.612, 5.936], [7.349, 7.111, 14.212], [8.394, 4.509, 5.432], [8.338, 4.94, 8.681], [3.43, 1.327, 7.631], [1.965, 6.646, 8.916], [0.536, 7.417, 8.973], [7.151, 8.265, 13.131], [4.382, 4.26, 8.234], [9.385, 4.157, 9.652], [0.031, 8.687, 8.103], [7.431, 8.528, 7.679], [2.492, 9.613, 9.93], [1.783, 2.069, 13.299], [4.712, 0.574, 14.591], [0.649, 3.451, 6.354], [0.347, 5.81, 5.643], [6.993, 10.178, 9.974], [4.195, 2.248, 6.543], [9.213, 5.822, 5.958], [9.158, 5.789, 7.585], [4.785, 4.889, 12.055], [9.852, 1.128, 6.11], [3.695, 5.105, 17.181], [0.62, 1.54, 12.26], [8.248, 0.815, 6.283], [3.086, 7.684, 8.297], [8.273, 8.459, 6.263], [10.147, 2.132, 8.386], [2.628, 6.653, 11.859], [4.739, 3.171, 9.444], [3.798, 1.894, 9.103], [6.952, 1.252, 10.535], [1.025, 10.507, 11.893], [7.21, 7.543, 11.669], [8.792, 1.317, 20.237], [4.868, 10.154, 20.938], [0.705, 8.194, 16.868], [3.594, 3.011, 22.135], [5.068, 6.474, 20.625], [8.417, 4.483, 14.545], [9.144, 8.208, 19.914], [2.006, 4.443, 18.429], [1.684, 6.552, 18.896], [0.904, 2.739, 18.886], [8.284, 6.181, 16.698], [2.488, 8.037, 21.882], [9.074, 0.938, 15.536], [0.7, 4.687, 20.442], [4.962, 2.941, 20.595], [7.422, 1.274, 21.773], [0.03, 6.684, 20.425], [1.489, 0.951, 16.439], [6.23, 9.516, 16.439], [6.804, 10.601, 17.962], [2.248, 4.69, 21.745], [3.049, 9.992, 22.33], [8.484, 4.079, 19.906], [6.831, 6.938, 19.551], [10.129, 2.885, 20.702], [4.937, 3.285, 16.627], [5.667, 8.423, 21.427], [6.516, 6.262, 22.122], [3.454, 4.594, 20.1], [5.982, 4.66, 20.218], [5.8, 3.899, 14.991], [8.382, 9.796, 21.736], [0.793, 8.632, 20.972], [-0.184, 6.36, 16.766], [6.313, 4.73, 17.331], [6.826, 5.527, 15.36], [7.697, 5.474, 18.552], [7.643, 7.896, 21.297], [0.871, 10.066, 18.612], [8.79, 2.944, 22.255], [3.18, 2.844, 15.421], [1.117, 3.02, 22.307], [1.218, 6.446, 22.186], [0.772, 1.028, 20.767], [2.823, 9.384, 14.928], [-0.154, 10.212, 16.665], [5.988, 1.824, 17.396], [9.679, 5.985, 18.665], [9.879, 10.124, 20.174], [3.521, 8.064, 20.224], [5.892, 9.537, 19.249], [2.2, 4.31, 14.162], [5.805, 0.331, 22.513], [4.77, 8.94, 15.35], [5.655, 8.974, 13.411], [0.162, 4.021, 13.829], [0.055, 9.52, 14.727], [2.294, 8.486, 18.379], [2.278, 1.219, 18.383], [2.235, 8.221, 12.192], [7.554, 4.588, 21.62], [2.472, 6.215, 15.151], [6.085, 1.213, 20.208], [3.397, 10.12, 18.085], [8.854, 10.256, 18.096], [6.315, 3.027, 22.103], [8.946, 6.32, 21.633], [3.471, 1.215, 20.259], [3.673, 6.302, 22.144], [2.734, 0.964, 14.735], [2.347, 1.411, 21.906], [3.434, 2.837, 18.154], [3.578, 7.793, 16.994], [5.2, 0.174, 12.914], [1.326, 7.986, 14.509], [0.894, 4.714, 16.776], [9.277, 2.691, 14.577], [8.995, 5.645, 12.244], [4.231, 6.437, 12.008], [5.054, 6.758, 15.397], [9.274, 10.465, 14.018]]}, "run_times": ["melt and quench of 2 cells with the learned potential PET-MAD, 64 runs (153 atoms): 1,910 to 5,342 s each on 4 vCPUs (AMD EPYC, Intel Xeon).", "r²SCAN relaxation, 128 runs (153 atoms): 105 to 599 s each on 16 vCPUs (AMD EPYC, Intel Xeon).", "HSE06 single point, 3 runs (153 atoms): 315 to 392 s each on 16 vCPUs (AMD EPYC)."]}